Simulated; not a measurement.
{"step": "CH3CH2I* → CH2CH2I* + H*", "covered_by": "Me-amd*, 5 in the cell, or 3.1 a nm²", "abbreviations": {"Me-amd": "N,N'-dimethylacetamidinate, C4H9N2"}, "face": "Ru(0001)", "about": "Part of a network of reactions for the thermal atomic layer deposition of Ru on itself. The slab was cut from the crystal at rev-vdW-DF2's lattice (a = 2.711, c = 4.276 Å), and is 6.4 Å thick, with its lowest 50% of atoms held. In rev-vdW-DF2's tests of this slab with Cl, CO and an adatom, a finer k-mesh than the energies' moved an energy of adsorption by up to 0.01 eV (0.5%), a wider cell (where the site was the same) by 0.01 eV (0.6%), and more held layers by 0.07 eV (3.3%), where the percentages are of those energies' mean size.", "method": "Plane-wave PAW DFT in our DFT code. rev-vdW-DF2 made the structures and vibrations, from starts that learned potentials proposed, and r²SCAN+rVV10, optB88-vdW and RPBE are single points on those structures. optB88-vdW is close kin to rev-vdW-DF2, so their agreement shows little. RPBE has no dispersion, so it binds large fragments too weakly, to the slab and to each other. A star marks what is adsorbed. Energies are electronic, with no zero-point energy unless they say so. PET-MAD ran with D3 dispersion. The slab is Ru100, with its lowest 50 atoms held, in a cell of 1.59 nm² by 25 Å, with a dipole correction. Its k-mesh is 2×2 shifted for structures and 3×3 shifted for energies, which are extrapolated from a Gaussian smearing of 0.2 eV. Each energy had a search for lower electronic states. rev-vdW-DF2's also tested for a magnet, and the other methods have spin only where it found one. In a bond or a structure the slab's atoms are marked (s) and the layer's (l), and z is from the slab's highest atom under the layer alone. Atoms count as bonded within 1.22 times the sum of their covalent radii plus 0.1 Å, and hollows of different stacking aren't told apart. Wavenumbers are with the slab held still, so by the reduced mass the stretch of a bond to one of its atoms is too low, by up to about half where that atom is much the lighter. The layer is held still too, so the stretch of a heavy atom's bond to one of its light atoms can be several times too low. The layer's copies are spectators, and whatever the equation names is added to them. Every structure has that same count, which stay whole on the slab but are arranged anew, and its energy is taken against the layer alone, as its own search arranged it, which needn't be the lowest way. What is added can squeeze the spectators into the rest of a small cell, which can cost more than on a wide face at this coverage. Only a metal atom that is added, bare or in a complex, may bond to spectators, and not if one of its ligands is their like. Any other bond to one counts as another species, and so as another step. Whether such a layer would form, or last at a process's temperature, isn't tested here. Each reactant and product is at its lowest found, in a cell of its own with the whole layer.", "the_layer_alone_in_rev-vdW-DF2": {"copies_by_their_bonds": {"N to 1 Ru (×2)": 3, "N to 1 Ru; N to 2 Ru": 2}}, "search": "The learned potential PET-MAD began 18 scans and 40 guesses with the bonds half made, tried tops in 64 further arrangements of the spectators, and refined the lowest. DFT tried 4 of its lowest paths, and a lower one may exist. Moves between sites, of the spectators too, are taken to be faster than the step.", "known_errors": ["Against 15 barriers of small molecules on Ru, Rh, Ir and NiAl, derived from measurements (three are those of functionals that match molecular beams, one of them RPBE), the mean absolute error was 0.41 eV (46% of the mean size) in rev-vdW-DF2, 0.50 (55%) in r²SCAN+rVV10, 0.35 (39%) in optB88-vdW and 0.16 (18%) in RPBE. On average rev-vdW-DF2 put the 7 from the gas 0.56 eV (77%) too low, the 5 splittings on the surface 0.29 eV (31%) too low and the 3 recombinations 0.28 eV (22%) too high. In rev-vdW-DF2, 29 differences between them of over 0.2 eV (0.87 on average) were 58% off, and 86% had the right sign. So rev-vdW-DF2 missed our pass mark (0.2 eV and 25%, with differences under 50% off and 85% right in sign). RPBE met it. Trends between faces are barely tested. No measured case had a halogen, a precursor or a large ligand, or was on Mo or a silicide.", "That check is of clean faces. Among spectators only two values were checked, water's binding among O on Ru and CO's barrier to burning among O on Rh (with 0.44 of a layer, against the measured 0.5), and the mean absolute error was 0.18 eV (20% of the mean size) in rev-vdW-DF2, 0.33 (37%) in r²SCAN+rVV10, 0.18 (21%) in optB88-vdW and 0.27 (30%) in RPBE. These are too few for a pass.", "A lower arrangement may exist. A fragment that is no step's reactant has seldom had such a start.", "Of 161 random states and tops on covered faces, a search twice as long from another seed found one lower by over 0.1 eV for 29 (18%), by 1.12 eV at most, and only a higher one for 25. It found one for 1 of the 2 that had none.", "In 14 random cases with no spin in the narrower cells, VASP's r²SCAN+rVV10 gave the saddles' heights over their two ends within 0.008 eV of this program's on average (1.0% of their mean size), and 0.04 eV at worst."], "outcome": "On the lowest proposed path DFT couldn't converge this step's saddle, so the barrier is only an estimate, which may be too high or too low. The top is no stationary point: DFT relaxed it with its reacting coordinates held where PET-MAD's path was highest, and with springs on any other bond within the adsorbate that was about to part. ", "top_above_the_reactants_eV": {"clean": {"rev-vdW-DF2": 0.1, "r²SCAN+rVV10": 0.13, "optB88-vdW": 0.11, "RPBE": 0.17}}, "top_above_the_free_molecule_eV": {"clean": {"rev-vdW-DF2": -1.33, "r²SCAN+rVV10": -1.51, "optB88-vdW": -1.28, "RPBE": -0.28}}, "in_rev-vdW-DF2": {"apart": {"CH3CH2I*": "I to 3 Ru", "H*": "H to 3 Ru"}, "at_the_top": {"bonds_to_the_slab_Å": {"C1–Ru(s)": [2.34], "H3–Ru(s)": [1.71], "I8–Ru(s)": [2.72, 2.75, 2.75]}, "own_bonds_Å": {"C1–H2": 1.09, "C1–H4": 1.11, "C1–C5": 1.44, "C5–H6": 1.09, "C5–H7": 1.09, "C5–I8": 2.51}, "bader_charge_e": -0.34, "bader_charges_e": {"C1": -0.14, "H2": 0.0, "H3": -0.06, "H4": 0.04, "C5": -0.12, "H6": 0.0, "H7": -0.01, "I8": -0.04}, "work_function_eV": {"the_layer_alone": 2.63, "with_it": 2.63}, "wavenumbers_cm-1": "927i 56i 79 98 123 145 169 222 274 424 618 740 834 872 1039 1121 1197 1368 1418 1637 2810 3034 3057 3127", "to_the_nearest_spectators_Å": ["H2–H(l) 1.85", "H2–H(l) 1.96", "H4–H(l) 2.30"]}}, "notes": ["CH2CH2I* has no energy on this layer, as no state was found in which both stay whole, with no bond between them that would count as another species.", "Some of the clean face's values are from a cell of another width.", "On the clean face, the saddle's mode hardly changes the reacting C–H distance, so it's mainly another motion, such as a turn, a slide or an approach to the slab.", "Past the top further bonds part, to give C2H4* + H* + I*, so the path doesn't end at the equation's products.", "In RPBE the reactant lies above the free molecule at this structure, so barriers and rates from that state mean little there."], "doubts": ["The barrier to getting through the layer from the gas has no estimate here, and may be what limits this step."], "notes_on_the_results": {"doubts": ["Another path has a saddle in rev-vdW-DF2, at +0.90 eV from this top."]}, "run_times": ["a search for a fragment's layers with the learned potential PET-MAD (220 atoms): 5,787 s on 16 vCPUs (AMD EPYC).", "anneals by molecular dynamics, and relaxations with a learned potential, and not DFT (175 atoms): 136 s on one shared H100.", "relaxations with a learned potential, and not DFT (175 atoms): 3 s on one shared H100.", "rev-vdW-DF2 relaxation of a slab in our DFT code, 4 runs (175 atoms): 212 to 501 s each on 16 vCPUs (AMD EPYC).", "rev-vdW-DF2 single point on a slab in our DFT code, with a search for lower electronic states, 3 runs (175 to 183 atoms): 58 to 914 s each on 16 vCPUs (AMD EPYC).", "a search for a fragment's poses with the learned potential PET-MAD (108 atoms): 499 s on 16 vCPUs (AMD EPYC).", "a search for a step's saddles with the learned potential PET-MAD, 2 runs (108 to 183 atoms): 1,918 to 2,306 s each on 16 vCPUs (AMD EPYC, Intel Xeon).", "a search for a fragment's poses among spectators with the learned potential PET-MAD (183 atoms): 1,036 s on 16 vCPUs (AMD EPYC).", "rev-vdW-DF2 search for a saddle and its ends in our DFT code, with the learned potential PET-MAD choosing the steps (183 atoms): 8,332 s on 16 vCPUs (AMD EPYC).", "r²SCAN+rVV10 single point on a slab in our DFT code, with a search for lower electronic states, 2 runs (175 to 183 atoms): 311 to 570 s each on 16 vCPUs (AMD EPYC, Intel Xeon).", "optB88-vdW single point on a slab in our DFT code, with a search for lower electronic states, 2 runs (175 to 183 atoms): 117 to 139 s each on 16 vCPUs (AMD EPYC).", "RPBE single point on a slab in our DFT code, with a search for lower electronic states, 2 runs (175 to 183 atoms): 86 to 330 s each on 16 vCPUs (AMD EPYC, Intel Xeon).", "rev-vdW-DF2 force constants of an adsorbate by finite differences in our DFT code, 2 runs (183 atoms): 1,100 to 1,261 s each on 16 vCPUs (AMD EPYC, Intel Xeon)."]}